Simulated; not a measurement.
{"material": "amorphous SiO₂/largely crystalline HfO₂ with an oxide layer of 50% La and 50% Ta", "family": "dipole layers between amorphous silica and largely crystalline hafnia", "design": {"dopant": "La", "codopant": "Ta", "share": 50}, "added_cations_1e14_per_cm2": {"La": 3.63, "Ta": 3.63}, "method": "Learned potentials made this structure. NEP89 quenched the two films, and PET-MAD relaxed them, and then, with every mass set to 25 u, melted the middle of the stack at 5000 K, held it at 3200 K for 4.5 ps, cooled it to 1400 K in 9 ps and then to 100 K, and relaxed it. r²SCAN at 500 eV (PAW, Γ point, dipole correction) then relaxed it for up to 12 steps, towards 0.12 eV/Å. Atoms tagged 0 stayed where the potentials put them, and those tagged 2 moved as one body. The undoped stacks' and crystalline oxides' values were calculated beforehand in the DFT code, with the same PAW files. A threshold shift is the vacuum step of a blank, which is the same stack with a layer of HfO₂, less this stack's.", "check_against_measurements": "This method missed its check: for six elements, differences between mean shifts were 0.32 V off, where 0.25 was allowed and predicting no change gives 0.44. That supports a large change's direction, and not its size. The other quantities are unchecked.", "limits": "There is no silicon channel, gate metal or fixed charge, and the layer was put at the interface by hand. The potentials have no explicit long-range electrostatics. PET-MAD's energies favour large dipoles more than r²SCAN's do, so it probably exaggerates differences between layers. The slab's free faces can set its gap. The melt's height is fixed by an assumed volume for each oxide, which the added thickness mostly repeats.", "note": "This is one small glass. Its step scatters from glass to glass by 0.6 to 1.2 V, depending on the layer, so only the mean of many is a prediction. A state's shares are as the DFT code divides it among the atoms, and another division would give other shares.", "zero_of_the_shifts": "The blank only adds HfO₂ to HfO₂, which should shift nothing, yet its vacuum step lies 0.26 ± 0.05 V from that of the stack with no layer, for an unknown cause. So the zero of these shifts is unsure by about that much, and those from the blank were mostly more negative than the measured ones.", "threshold_shift_of_all_cells_V": {"mean": -0.384, "standard_error": 0.066, "cells": 128, "mean_from_the_stack_with_no_layer": -0.119}, "r2SCAN": {"vacuum_step_hafnia_less_silica_eV": -1.185, "slab_gap_eV": 3.714, "highest_filled_state_shares": {"Si": 0.04, "O": 0.95, "Hf": 0.0, "Ta": 0.0, "La": 0.01}, "lowest_empty_state_shares": {"Si": 0.01, "O": 0.39, "Hf": 0.07, "Ta": 0.44, "La": 0.08}, "threshold_shift_V": -0.323, "largest_force_left_eV_per_angstrom": 0.348, "dopants": {"La": {"effective_coordination_number": 5.08, "oxygen_bond_angstrom": 2.384, "share_of_its_oxygens_on_Si": 0.2, "share_of_its_oxygens_on_Hf": 0.55}, "Ta": {"effective_coordination_number": 5.16, "oxygen_bond_angstrom": 1.94, "share_of_its_oxygens_on_Si": 0.21, "share_of_its_oxygens_on_Hf": 0.53}}, "Si_O_Si_bridges": 44, "oxygens_on_one_Si": 8, "O_O_bonds": 0}, "structure_from_the_learned_potentials": {"cell_angstrom": [10.5, 10.5, 30.0], "elements": "Si O O O O O O Si O Si O O Si O Si Si O O O O O O O Si O Si Si Si O Si O O Si O Si O O O Si Si O O O O O O Si Si O O O O O O Si Si O O O O O Si Si O O O O Si O Si O Si O Hf Hf O Hf Hf Hf O O Hf Hf O O Hf Hf O Hf O O O O O O O Hf O Hf Hf O O O Hf O O O O O O Hf O O Hf O O O Hf O O O Hf O O O Hf O Hf O O O O O O O Hf Hf O Hf Hf O O O O O Ta O Ta Ta La O O Ta O O O O O La O O O O O La O O La", "tags": "000101010101000101100110101010011100000101101001111000110010110010111110122221212221221211212122211112212211221111111222222112211121212112212111111111111111111111111111", "positions_angstrom": [[4.192, 7.309, 6.482], [10.113, 2.678, 7.158], [5.676, 0.878, 5.36], [4.946, 7.666, 12.64], [7.445, 2.252, 6.865], [5.917, 5.268, 12.806], [2.158, 2.069, 6.636], [4.681, 9.031, 11.735], [2.629, 6.923, 6.254], [0.191, 0.424, 11.818], [1.363, 6.406, 8.582], [0.203, 4.846, 10.745], [7.486, 5.762, 8.816], [6.693, 7.176, 8.703], [5.198, 10.013, 6.179], [8.248, 0.35, 9.982], [8.448, 8.192, 6.615], [7.845, 5.34, 10.337], [7.281, 7.352, 11.695], [10.499, 6.681, 6.214], [5.989, 3.708, 5.492], [2.988, 2.804, 11.102], [1.72, 7.021, 11.162], [3.377, 1.341, 7.432], [0.592, 9.338, 11.678], [1.363, 6.176, 6.954], [8.123, 2.634, 13.898], [5.959, 2.256, 6.242], [5.505, 10.148, 12.534], [1.162, 3.162, 7.318], [6.44, 9.789, 7.2], [9.311, 5.947, 12.588], [0.671, 6.33, 10.105], [9.161, 0.272, 11.282], [8.837, 1.728, 7.462], [5.156, 6.067, 6.122], [8.263, 9.516, 9.018], [6.666, 4.734, 7.862], [5.213, 7.354, 9.32], [10.13, 4.532, 12.284], [4.788, 8.552, 5.575], [5.303, 2.237, 12.016], [5.095, 6.189, 10.454], [4.737, 2.256, 7.342], [6.783, 0.664, 10.581], [1.644, 3.34, 8.873], [6.424, 5.077, 6.268], [6.308, 0.996, 12.084], [4.368, 7.352, 17.237], [3.172, 1.233, 13.333], [9.039, 3.405, 12.742], [8.926, 6.031, 8.132], [8.643, 1.626, 9.07], [3.774, 10.405, 6.848], [3.763, 2.432, 12.495], [8.594, 6.525, 11.231], [4.245, 7.67, 8.079], [7.83, 5.786, 5.767], [5.125, 8.73, 10.22], [1.404, 4.589, 6.631], [0.966, 4.315, 13.14], [1.742, 8.345, 12.143], [8.938, 6.659, 6.622], [8.978, 0.225, 6.85], [0.407, 0.939, 13.295], [2.813, 1.052, 8.929], [9.764, 7.189, 10.323], [2.082, 2.142, 9.931], [0.884, 1.35, 10.652], [5.855, 6.535, 11.881], [10.298, 10.073, 15.747], [8.029, 9.513, 7.408], [5.889, 6.388, 15.217], [9.551, 1.497, 24.214], [4.304, 9.33, 23.113], [0.805, 7.891, 24.637], [6.052, 1.495, 24.214], [0.963, 3.008, 18.818], [9.551, 6.746, 24.213], [2.07, 3.268, 15.749], [2.553, 8.214, 22.82], [7.801, 9.333, 23.116], [2.553, 6.743, 24.21], [4.283, 1.533, 20.917], [0.799, 5.451, 24.579], [0.802, 4.08, 23.111], [9.481, 5.54, 20.501], [7.797, 5.453, 24.586], [2.558, 0.608, 20.487], [0.767, 9.636, 20.912], [7.804, 2.645, 24.64], [7.634, 6.791, 17.096], [6.053, 2.966, 22.825], [8.931, 2.229, 15.228], [7.804, 7.895, 24.64], [4.302, 7.892, 24.639], [7.801, 4.083, 23.114], [2.288, 7.221, 19.539], [4.138, 8.251, 19.374], [6.052, 5.74, 20.568], [7.823, 9.664, 20.868], [2.553, 2.963, 22.819], [4.3, 2.642, 24.638], [4.319, 3.198, 18.27], [7.798, 0.204, 24.589], [9.54, 0.244, 22.629], [5.903, 7.134, 19.025], [4.382, 4.315, 20.885], [0.805, 2.642, 24.638], [2.548, 0.239, 22.628], [2.737, 5.463, 20.504], [0.473, 1.925, 17.283], [3.477, 5.753, 14.752], [5.495, 0.392, 17.099], [2.766, 1.973, 18.926], [5.578, 9.808, 18.827], [7.682, 1.696, 20.863], [0.803, 9.33, 23.112], [9.551, 8.218, 22.825], [6.048, 0.243, 22.628], [0.799, 0.201, 24.581], [4.302, 4.081, 23.112], [2.549, 5.489, 22.627], [7.389, 0.065, 16.679], [4.216, 9.97, 15.947], [6.053, 6.744, 24.213], [6.046, 5.492, 22.627], [5.908, 0.548, 20.562], [0.868, 4.619, 20.904], [7.729, 4.306, 20.982], [4.303, 0.201, 24.584], [0.674, 1.715, 20.367], [6.054, 8.216, 22.825], [4.29, 9.515, 20.986], [9.54, 5.493, 22.628], [9.255, 0.929, 16.702], [7.681, 3.032, 19.372], [9.552, 2.968, 22.825], [2.553, 1.494, 24.211], [9.465, 0.467, 20.46], [4.302, 5.45, 24.583], [7.835, 6.749, 20.608], [4.321, 6.826, 20.83], [2.582, 9.689, 18.967], [4.409, 2.009, 16.753], [5.885, 6.154, 17.225], [6.831, 3.52, 14.468], [5.295, 4.641, 14.532], [1.884, 4.74, 14.746], [3.922, 8.014, 14.97], [10.152, 7.149, 19.476], [0.683, 5.799, 15.611], [0.918, 8.544, 18.958], [6.158, 4.614, 18.759], [8.812, 1.539, 18.683], [5.957, 1.947, 18.836], [7.449, 1.338, 13.176], [1.023, 8.174, 17.165], [10.269, 7.872, 15.284], [9.862, 9.776, 18.757], [3.856, 3.691, 13.57], [5.044, 4.458, 16.551], [9.498, 4.105, 19.047], [2.599, 4.437, 18.713], [1.854, 1.007, 15.132], [1.644, 8.009, 13.745], [3.106, 9.2, 11.901], [7.924, 8.342, 18.882]]}, "structure_after_r2SCAN": {"cell_angstrom": [10.5, 10.5, 30.0], "elements": "Si O O O O O O Si O Si O O Si O Si Si O O O O O O O Si O Si Si Si O Si O O Si O Si O O O Si Si O O O O O O Si Si O O O O O O Si Si O O O O O Si Si O O O O Si O Si O Si O Hf Hf O Hf Hf Hf O O Hf Hf O O Hf Hf O Hf O O O O O O O Hf O Hf Hf O O O Hf O O O O O O Hf O O Hf O O O Hf O O O Hf O O O Hf O Hf O O O O O O O Hf Hf O Hf Hf O O O O O Ta O Ta Ta La O O Ta O O O O O La O O O O O La O O La", "tags": "000101010101000101100110101010011100000101101001111000110010110010111110122221212221221211212122211112212211221111111222222112211121212112212111111111111111111111111111", "positions_angstrom": [[4.192, 7.309, 6.482], [10.113, 2.678, 7.158], [5.676, 0.878, 5.36], [4.902, 7.592, 12.618], [7.445, 2.252, 6.865], [5.691, 5.066, 12.614], [2.158, 2.069, 6.636], [4.702, 8.977, 11.732], [2.629, 6.923, 6.254], [0.209, 0.397, 11.765], [1.363, 6.406, 8.582], [0.237, 4.795, 10.684], [7.486, 5.762, 8.816], [6.693, 7.176, 8.703], [5.198, 10.013, 6.179], [8.253, 0.345, 9.971], [8.448, 8.192, 6.615], [7.844, 5.271, 10.317], [7.266, 7.178, 11.803], [10.499, 6.681, 6.214], [5.989, 3.708, 5.492], [3.026, 2.827, 11.036], [1.738, 6.98, 11.086], [3.377, 1.341, 7.432], [0.636, 9.337, 11.519], [1.363, 6.176, 6.954], [8.196, 2.572, 13.73], [5.959, 2.256, 6.242], [5.536, 10.089, 12.515], [1.162, 3.162, 7.318], [6.44, 9.789, 7.2], [9.371, 5.813, 12.591], [0.659, 6.299, 10.08], [9.169, 0.254, 11.267], [8.837, 1.728, 7.462], [5.156, 6.067, 6.122], [8.263, 9.516, 9.018], [6.666, 4.734, 7.862], [5.213, 7.354, 9.32], [10.198, 4.404, 12.196], [4.788, 8.552, 5.575], [5.332, 2.206, 12.0], [5.062, 6.164, 10.402], [4.737, 2.256, 7.342], [6.781, 0.641, 10.548], [1.644, 3.34, 8.873], [6.424, 5.077, 6.268], [6.311, 0.94, 12.051], [4.714, 7.239, 16.992], [3.164, 1.033, 13.052], [9.077, 3.276, 12.521], [8.926, 6.031, 8.132], [8.643, 1.626, 9.07], [3.774, 10.405, 6.848], [3.763, 2.326, 12.394], [8.585, 6.405, 11.261], [4.245, 7.67, 8.079], [7.83, 5.786, 5.767], [5.197, 8.71, 10.228], [1.404, 4.589, 6.631], [1.003, 4.109, 13.074], [1.76, 8.327, 12.01], [8.938, 6.659, 6.622], [8.978, 0.225, 6.85], [0.431, 0.86, 13.259], [2.813, 1.052, 8.929], [9.738, 7.126, 10.372], [2.083, 2.147, 9.913], [0.874, 1.392, 10.644], [5.78, 6.439, 11.86], [10.308, 9.675, 15.36], [8.029, 9.513, 7.408], [5.976, 6.223, 14.903], [10.012, 1.399, 23.71], [4.764, 9.232, 22.61], [1.266, 7.793, 24.134], [6.513, 1.397, 23.711], [1.395, 2.776, 18.03], [10.012, 6.648, 23.709], [2.124, 3.154, 15.953], [3.014, 8.116, 22.317], [8.262, 9.235, 22.613], [3.014, 6.645, 23.706], [4.674, 1.457, 20.26], [1.26, 5.352, 24.076], [1.263, 3.982, 22.608], [9.971, 5.364, 19.958], [8.258, 5.355, 24.083], [2.938, 0.477, 19.953], [1.227, 9.521, 20.422], [8.264, 2.547, 24.137], [8.006, 6.754, 16.525], [6.514, 2.868, 22.321], [9.042, 2.222, 15.043], [8.264, 7.796, 24.137], [4.763, 7.793, 24.135], [8.262, 3.985, 22.611], [2.704, 7.099, 19.132], [4.573, 8.123, 18.98], [6.551, 5.616, 20.086], [8.262, 9.559, 20.388], [3.013, 2.865, 22.316], [4.761, 2.544, 24.135], [4.709, 3.019, 17.935], [8.258, 0.106, 24.085], [10.001, 0.146, 22.126], [6.383, 7.048, 18.61], [4.875, 4.185, 20.325], [1.266, 2.544, 24.134], [3.009, 0.141, 22.124], [3.174, 5.33, 20.02], [0.722, 1.385, 16.805], [3.49, 5.543, 14.684], [5.721, 0.245, 16.644], [3.148, 1.708, 18.242], [5.994, 9.69, 18.386], [8.154, 1.601, 20.403], [1.264, 9.232, 22.609], [10.012, 8.12, 22.322], [6.508, 0.145, 22.125], [1.26, 0.103, 24.078], [4.763, 3.983, 22.608], [3.01, 5.391, 22.124], [7.551, -0.161, 16.135], [4.298, 9.883, 15.606], [6.514, 6.645, 23.71], [6.507, 5.394, 22.123], [6.348, 0.456, 20.062], [1.301, 4.568, 20.477], [8.223, 4.179, 20.474], [4.764, 0.102, 24.081], [1.1, 1.586, 19.746], [6.514, 8.118, 22.322], [4.744, 9.442, 20.531], [10.001, 5.395, 22.124], [9.391, 0.667, 16.224], [8.143, 2.887, 18.867], [10.013, 2.869, 22.322], [3.013, 1.396, 23.708], [9.923, 0.346, 19.969], [4.763, 5.351, 24.08], [8.344, 6.616, 20.134], [4.783, 6.679, 20.38], [3.027, 9.533, 18.485], [4.909, 1.995, 16.256], [6.275, 6.072, 16.846], [6.955, 3.508, 14.273], [5.315, 4.446, 14.39], [1.956, 4.47, 14.689], [3.737, 7.813, 14.969], [10.586, 6.937, 18.82], [0.767, 5.596, 15.459], [1.36, 8.375, 18.412], [6.775, 4.548, 18.261], [9.085, 1.249, 18.184], [6.409, 1.83, 18.36], [7.476, 1.255, 13.118], [1.576, 8.092, 16.609], [10.146, 7.54, 14.971], [10.313, 9.583, 18.304], [3.76, 3.452, 13.608], [5.219, 4.441, 16.392], [10.004, 3.859, 18.516], [3.001, 4.236, 18.314], [2.058, 0.622, 14.941], [1.634, 7.97, 13.586], [3.128, 9.158, 11.773], [8.37, 8.228, 18.461]]}, "run_times": ["melt and quench of 2 cells with the learned potential PET-MAD, 64 runs (168 atoms): 2,310 to 6,753 s each on 4 vCPUs (AMD EPYC, Intel Xeon).", "r²SCAN relaxation, 128 runs (168 atoms): 128 to 709 s each on 16 vCPUs (AMD EPYC, Intel Xeon).", "HSE06 single point, 4 runs (168 atoms): 451 to 754 s each on 16 vCPUs (AMD EPYC)."]}